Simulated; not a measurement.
{"formula": "ScZr5N4", "space_group": "C2/m", "property": "Bader charges", "method": {"name": "r²SCAN, with Bader's analysis of the density", "program": "our DFT code", "known_error": "In our tests on over 100 crystals, our DFT code's and VASP's mean charges of an element differed by 0.01 e in the median, and by about 0.3 e at most, in perchlorates, where our DFT code's match a calculation with all the electrons."}, "notes": ["Sites are numbered by element in the order of the structure's list, and are given only where an element's atoms differ by 0.05 e or more.", "A Bader charge is not an oxidation state: in a salt it's usually smaller, and in an alloy it also counts how the atoms share the space.", "Our own script averages the atoms' charges, and gives any maximum of the density on a bond between two like atoms of a non-metal or metalloid to those atoms.", "Electrons between the atoms, as in an electride, count as an atom's unless the density has a maximum there."], "values": {"mean_charges_e": {"Sc": 1.75, "Zr": 1.22, "N": -1.97}, "charges_of_unlike_sites_e": {"Zr1": 1.23, "Zr2": 1.13, "Zr3": 1.31}, "mean_basin_volumes_Å3": {"Sc": 9.0, "Zr": 16.8, "N": 13.0}}, "structure": {"cell": {"a": 13.84, "b": 3.278, "c": 6.591, "beta": 104.25}, "sites": [["Sc", "2a", 0, 0, 0], ["Zr", "2c", 0, 0, 0.5], ["Zr", "4i", 0.3316, 0, 0.6827], ["Zr", "4i", 0.3374, 0, 0.1528], ["N", "4i", 0.166, 0, 0.0833], ["N", "4i", 0.4963, 0, 0.7494]], "relaxed_in": "r²SCAN", "starting_structure": "a calculated one from the Alexandria database"}, "ground_state": {"method": "r²SCAN", "program": "our DFT code", "energy_above_hull_meV_per_atom": 66, "magnetic_order": "none"}, "run_times": {"this_property": ["Our DFT code, r²SCAN single point with Bader charges (10 atoms, 600 k-points): 14 s on 16 vCPUs (AMD EPYC)."]}}